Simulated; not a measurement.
{"formula": "NaAgMnBr6", "space_group": "P312", "property": "relaxed structure and formation energy", "method": {"name": "r²SCAN+U+rVV10 (U = 1.7 eV on Mn)", "program": "dft", "known_error": "On oxides and halides with a U in our tests, it missed measured formation enthalpies by 0.03 eV per atom and volumes by 2% on average. Its competing phases and elements may have used any of our builds. Put on one zero, their energies agreed within 0.13 meV per atom in nine of ten, but about one magnetic run in fifty ended in another state."}, "notes": ["A learned potential took the relaxation's first steps, and DFT finished it. No distortion of lower symmetry was looked for, except any that an order of spins or orbitals brings, so the crystal may be unstable against one.", "The hull is built from a list of measured and predicted phases of these elements, in the same method. Most of those were relaxed by a learned potential and then loosely by DFT, which in a few left the potential's cell as it was.", "The energies of the metals with a U, and of O₂, F₂ and Cl₂, each have a shift that is fitted to measured formation enthalpies.", "The formation energy is relative to bcc Na, fcc Ag, Mn's fitted energy and solid Br₂.", "Our list of phases has no other structure of this formula, so none was compared.", "Its gap is called direct or indirect in the zone of the magnetic cell, which is twice as large as the crystal's primitive cell and folds its bands.", "r²SCAN+U+rVV10 can choose the wrong magnetic order, or give one to a crystal that really has none."], "caution": "Some of these results are doubtful; see the notes after them.", "values": {"formation_energy_eV_per_atom": -0.843, "energy_above_hull_meV_per_atom": 80, "band_gap_eV": 0.18, "gap_is_direct": false, "least_direct_gap_eV": 0.24, "density_g_per_cm3": 4.37, "volume_Å3_per_atom": 28.06, "magnetic_order": "antiferromagnetic", "kind_of_order_is_decided_in_this_method": true, "net_moment_μB_per_formula_unit": 0.0, "dimensions_of_bonding": 3, "is_polar": false, "nearest_neighbours_Å": {"Mn–Br": 2.63, "Ag–Br": 2.67, "Na–Br": 2.95}, "neighbours": {"Na": "6 Br at 2.95 Å [NaBr₆ octahedron]", "Ag": "6 Br at 2.67 Å [AgBr₆ octahedron, angles 85 to 95°]", "Mn": "6 Br at 2.63 Å [MnBr₆ octahedron, angles 86 to 95°]", "Br": "1 Mn at 2.63 Å, 1 Ag at 2.67 Å and 1 Na at 2.95 Å"}, "shortest_distances_of_other_pairs_Å": {"Ag–Mn": 3.9}, "lowest_mixture_of_other_formulas": [{"formula": "MnBr2", "space_group": "P-3m1", "share_of_atoms": 0.333, "formation_energy_eV_per_atom": -1.259, "structure_is_from": "the Materials Project"}, {"formula": "Ag3Br4", "space_group": "C2/m", "share_of_atoms": 0.259, "formation_energy_eV_per_atom": -0.397, "structure_is_by_analogy": true}, {"formula": "NaBr", "space_group": "Fm-3m", "share_of_atoms": 0.222, "formation_energy_eV_per_atom": -1.8, "structure_is_from": "the Materials Project"}, {"formula": "Br2", "share_of_atoms": 0.185}], "energy_above_that_mixture_meV_per_atom": 80}, "structure": {"cell": {"a": 6.75, "c": 6.4}, "sites": [["Na", "1a", 0, 0, 0], ["Ag", "1d", "1/3", "2/3", 0.5], ["Mn", "1f", "2/3", "1/3", 0.5], ["Br", "6l", 0.3614, 0.0042, 0.7386]], "relaxed_in": "r²SCAN+U+rVV10 (U = 1.7 eV on Mn)", "before_relaxation": {"source": "a calculated one from the Alexandria database", "space_group": "P312", "cell": {"a": 6.977, "c": 6.433}, "sites": [["Na", "1a", 0, 0, 0], ["Ag", "1d", "1/3", "2/3", 0.5], ["Mn", "1f", "2/3", "1/3", 0.5], ["Br", "6l", 0.3837, 0.0394, 0.7241]]}}, "notes_on_the_results": {"notes": ["Through its 6 Br, Na shares corners with 6 Ag and 6 Mn. Through its 6 Br, Ag shares edges with 3 Mn, and corners with 6 Na. Through its 6 Br, Mn shares edges with 3 Ag, and corners with 6 Na.", "Occupations of the d shells' natural orbitals, out of 1 for each spin, with U = 1.7 eV on Mn: Mn, majority 1.00 × 3, 0.97 × 2 and minority 0.12 × 2, 0.03 × 3.", "The electrons with a U may settle in several states, and this is the lowest that a search found in this cell.", "The crystal has moments on Ag, which has no U, and in our tests on such compounds so narrow a gap in r²SCAN+U+rVV10 was typically a seventh of HSE06's."]}, "run_times": {"relaxation_and_ground_state": ["The learned potential PET-OMat, first guess at the structure, which DFT may not use (9 atoms): 8 s on 4 vCPUs (AMD EPYC).", "r²SCAN+U+rVV10 single point, 16 runs (spin-polarised): from 16 s to 40 s (both of those: 9 atoms, 4×4×4 k-mesh) on 4 vCPUs, summing to 7.9 min.", "r²SCAN+U+rVV10 single point, 9 runs (spin-polarised): from 10 s (9 atoms, 192 k-points, light settings) to 92 s (36 atoms, 48 k-points, light settings) on 16 vCPUs, summing to 4.7 min.", "r²SCAN+U+rVV10 search for the lowest filling of the orbitals, 2 runs (12 k-points, spin-polarised, light settings): 21 s (9 atoms) and 52 s (18 atoms) on 4 vCPUs (Intel Xeon).", "r²SCAN+U+rVV10 relaxation (9 atoms, 150 k-points, spin-polarised, 7 steps): 24 s on 16 vCPUs (Intel Xeon).", "r²SCAN+U+rVV10 single point (18 atoms, 48 k-points, spin-polarised, light settings): 21 s on 16 vCPUs (Intel Xeon).", "r²SCAN+U+rVV10 single point with band energies, 3 runs (18 atoms, 256 k-points, spin-polarised): from 31 s (bands at 6 k-points) to 48 s (bands at 52 k-points) on 16 vCPUs (Intel Xeon), summing to 2.1 min.", "Together these used 2.6 vCPU-hours."]}}